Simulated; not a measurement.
{"formula": "BaScGe", "space_group": "P4/nmm", "property": "electric field gradients and quadrupole couplings", "method": {"name": "r²SCAN", "program": "dft", "known_error": "In our tests on 74 crystals, none a known magnet or with a U, 83 quadrupole couplings lay typically 10% from the measured ones, but small ones can be far off, and in four salts with nearly degenerate d orbitals Fe's Mössbauer splittings were mostly 1.6 to 3 times too large."}, "notes": ["The gradients are for atoms at rest. Vzz is the tensor's principal value of largest size. A coupling is the size of eQVzz/h, for the isotope's tabulated quadrupole moment Q (Stone, IAEA, INDC(NDS)-0833, 2021).", "The gradients are those of the magnetic state, whose order, uneven filling of the orbitals or slight distortion can give a site a gradient or an asymmetry that the structure's symmetry forbids. Where it makes a site's atoms differ, the largest is given. An NQR line leaves out the hyperfine field of that order, which would split it.", "The remaining notes are on the crystal's structure and ground state.", "r²SCAN can give a metal moments that are too large, or that the real one lacks, and can choose the wrong order."], "caution": "Some of these results are doubtful; see the notes after them.", "structure": {"origin_choice": 2, "cell": {"a": 4.827, "c": 7.65}, "sites": [["Ba", "2c", 0.25, 0.25, 0.3575], ["Sc", "2a", 0.75, 0.25, 0], ["Ge", "2c", 0.25, 0.25, 0.8151]], "relaxed_in": "r²SCAN", "starting_structure": "a calculated one from the Alexandria database"}, "values": {"sites": {"Ba": {"Vzz_1e21_V_per_m2": 2.35, "asymmetry": 0.0, "isotope": "137Ba", "quadrupole_coupling_size_MHz": 13.4, "highest_NQR_line_MHz": 6.69}, "Sc": {"Vzz_1e21_V_per_m2": 4.03, "asymmetry": 0.0, "Vzz_axis": "along c", "isotope": "45Sc", "quadrupole_coupling_size_MHz": 21.4, "highest_NQR_line_MHz": 4.59}, "Ge": {"Vzz_1e21_V_per_m2": 4.72, "asymmetry": 0.0, "isotope": "73Ge", "quadrupole_coupling_size_MHz": 22.4, "highest_NQR_line_MHz": 3.73}}}, "ground_state": {"method": "r²SCAN", "program": "dft", "energy_above_hull_meV_per_atom": 40, "magnetic_order": "ferromagnetic"}, "notes_on_the_results": {"notes": ["At Ba and Ge, a coarser mesh of k-points may change the gradient by up to a quarter, or by 0.04 × 10²¹ V/m² where it is small."]}, "run_times": {"this_property": ["r²SCAN single point with electric field gradients, 2 runs (6 atoms, spin-polarised): 31 s (1,210 k-points) and 39 s (2,268 k-points) on 16 vCPUs (AMD EPYC)."]}}